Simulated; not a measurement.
{"formula": "SrZnMn(PO4)2", "space_group": "P-1", "property": "lattice thermal conductivity", "of": {"temperature_K": 600}, "method": {"name": "the phonons' Boltzmann equation with three-phonon, four-phonon and isotope scattering but none by spins, and wave-like tunnelling between branches, on forces from r²SCAN+U", "program": "The DFT code, phono3py 4.13 and FourPhonon 1.3, with our own scripts for the force constants", "known_error": "In our test of r²SCAN near 300 K on 7 crystals with such strongly damped phonons, it was typically a factor of 1.4 from the measured value, and mostly too low. None of those was a metal or a magnet, or held hydrogen."}, "notes": ["The crystal is taken as perfectly ordered, and any mixing of its elements on one kind of site, as in a solid solution, would usually lower the conductivity, and greatly if their masses differ widely.", "The conductivity is a mean over directions, for the perfect lattice as it is at 0 K, whether or not that survives to this temperature.", "The force constants were fitted to the forces in 70 randomly displaced supercells, with Born charges found by perturbation theory with PBEsol+U, on the crystal as relaxed in that, with a U of 3.9 eV on Mn.", "The forces are those of the antiferromagnetic state that was calculated, at 0 K. Heat that the spins carry is left out, and so is their scattering of phonons. That scattering would lower the lattice's part, above all where the spins are disordered. In our test at 300 K, MnF₂, MnO and MnTe, and NiO and Fe₂O₃ with a U, came out at 0.7 to 1.4 times their measured conductivities, but Cr₂O₃ at 3.4 times.", "The strongest bonds set the cubic forces' share, which says little of a loosely held atom.", "The carriers' medians are weighted by the heat that each mode carries, and that of the free path needn't be the product of the other two. These medians follow whichever modes still carry the heat, so more scattering can raise them.", "Branches are counted from the lowest at each wavevector.", "The phonons' mesh has 245 wavevectors, and a listed mode's share of the heat is that of all its equivalent wavevectors together. The modes nearest Γ also stand for the longer waves that the mesh misses, so their shares, and those of the lowest frequencies, depend on the mesh. The four-phonon rates are sampled at random, so the lifetime and share of a mode that is scattered mostly that way can be far off.", "Tunnelling between branches is in the conductivity, and is left out of the shares of the heat and of the medians.", "The heat capacity and the diffusivity too are the vibrations' alone.", "Wavevectors q are in the reciprocal axes of the conventional cell.", "The remaining notes are on the crystal's structure and ground state.", "In our tests on oxides of divalent Mn or Ni, the gap in r²SCAN with a U was mostly too narrow, by up to 1.8 eV.", "r²SCAN+U can choose the wrong magnetic order, or give one to a crystal that really has none."], "caution": "Some of these results are doubtful; see the notes after them.", "values": {"conductivity_W_per_m_K": 1.4, "conductivity_by_axis_W_per_m_K": {"a": 1.5, "b": 1.4, "c": 1.4}, "principal_conductivities_W_per_m_K": [1.2, 1.4, 1.5], "isotopically_pure_conductivity_W_per_m_K": 1.4, "conductivity_in_100_nm_grains_W_per_m_K": 1.3, "conductivity_by_axis_within_one_100_nm_grain_W_per_m_K": {"a": 1.4, "b": 1.2, "c": 1.2}, "frequency_below_which_heat_is_carried_in_100_nm_grains_cm-1": {"50%": 57, "90%": 202}, "percent_of_heat_by_the_lowest_three_branches_in_100_nm_grains": 68, "lattice_thermal_diffusivity_mm2_per_s": 0.47, "isochoric_heat_capacity_MJ_per_m3_K": 2.99, "heat_carriers": {"median_free_path_nm": 9.8, "median_speed_km_per_s": 2.8, "median_lifetime_ps": 3.2, "percent_of_heat_capacity_that_carries_half_the_heat": 0.4}, "frequency_below_which_heat_is_carried_cm-1": {"50%": 52, "90%": 167}, "percent_of_heat_by_frequency_cm-1": {"0 to 100": 80, "100 to 200": 11, "200 to 300": 2, "300 to 400": 1, "400 to 500": 0, "500 to 600": 1, "over 600": 4}, "percent_of_heat_by_branch": {"1": 23, "2": 30, "3": 20, "4": 3, "5": 2, "6": 2, "7 to 78": 20}, "modes_that_carry_the_most_heat": [{"branch": 2, "at": "q = (0, 1/7, −1/5)", "equivalent_wavevectors": 2, "frequency_cm-1": 26, "speed_km_per_s": 3.0, "lifetime_ps": 20, "percent_of_heat": 3.7}, {"branch": 3, "at": "q = (0, 0, 1/5)", "equivalent_wavevectors": 2, "frequency_cm-1": 45, "speed_km_per_s": 5.5, "lifetime_ps": 5.1, "percent_of_heat": 3.3}, {"branch": 3, "at": "q = (1/7, 0, 0)", "equivalent_wavevectors": 2, "frequency_cm-1": 58, "speed_km_per_s": 5.7, "lifetime_ps": 3.7, "percent_of_heat": 3.1}, {"branch": 2, "at": "q = (1/7, 0, 0)", "equivalent_wavevectors": 2, "frequency_cm-1": 29, "speed_km_per_s": 3.2, "lifetime_ps": 12, "percent_of_heat": 3.0}, {"branch": 3, "at": "q = (0, 1/7, 0)", "equivalent_wavevectors": 2, "frequency_cm-1": 39, "speed_km_per_s": 5.3, "lifetime_ps": 5.1, "percent_of_heat": 2.9}, {"branch": 2, "at": "q = (0, 1/7, 0)", "equivalent_wavevectors": 2, "frequency_cm-1": 26, "speed_km_per_s": 3.4, "lifetime_ps": 11, "percent_of_heat": 2.6}, {"branch": 1, "at": "q = (0, 1/7, 0)", "equivalent_wavevectors": 2, "frequency_cm-1": 23, "speed_km_per_s": 3.5, "lifetime_ps": 8.6, "percent_of_heat": 2.2}, {"branch": 3, "at": "q = (1/7, 0, −1/5)", "equivalent_wavevectors": 2, "frequency_cm-1": 56, "speed_km_per_s": 5.0, "lifetime_ps": 3.6, "percent_of_heat": 2.2}], "heat_capacity_weighted_anharmonic_linewidth_percent_of_frequency": 6.3, "cubic_forces_at_classical_thermal_displacements_percent_of_harmonic": 19, "four_phonon_percent_of_heat_carrying_phonons_scattering": 16, "tunnelling_percent_of_conductivity": 40}, "structure": {"cell": {"a": 5.463, "b": 6.906, "c": 9.427, "alpha": 110.5, "beta": 102.04, "gamma": 97.72}, "sites": [["Sr", "2i", 0.2395, 0.2988, 0.047], ["Zn", "2i", 0.0059, 0.1202, 0.3583], ["Mn", "2i", 0.3731, 0.6665, 0.4415], ["P", "2i", 0.164, 0.4831, 0.7021], ["P", "2i", 0.3909, 0.9176, 0.2236], ["O", "2i", 0.016, 0.2527, 0.5841], ["O", "2i", 0.0422, 0.3811, 0.3063], ["O", "2i", 0.2044, 0.9493, 0.0936], ["O", "2i", 0.2627, 0.5025, 0.8695], ["O", "2i", 0.3234, 0.6935, 0.22], ["O", "2i", 0.3289, 0.0311, 0.7839], ["O", "2i", 0.3582, 0.0732, 0.3836], ["O", "2i", 0.3867, 0.5554, 0.6405]], "relaxed_in": "r²SCAN+U (U = 1.7 eV on Mn)", "starting_structure": "a calculated one from the Materials Project"}, "ground_state": {"method": "r²SCAN+U", "program": "dft", "energy_above_hull_meV_per_atom": 14, "magnetic_order": "antiferromagnetic"}, "notes_on_the_results": {"notes": ["The direction of the lowest principal value lies 36° from the normal to a and c.", "The conductivity would be 13% higher without four-phonon scattering, and unchanged in the relaxation-time approximation.", "Our own correction for the longest sound waves, which phono3py's mesh samples poorly, gives 12% of the conductivity.", "The grains' walls are taken to scatter every phonon. The conductivity in grains includes 0.55 W/(m K) of tunnelling, which was calculated again with the walls' scattering added to the modes' widths. The values by axis within one grain include tunnelling.", "Tunnelling isn't calculated again for the mean values without four-phonon scattering and with one isotope of each element, but is held at 0.55 W/(m K).", "By the fitted force constants, the lowest optical mode at Γ is 72 cm⁻¹, with 60% of its kinetic energy on Sr and 23% on O; and the lowest mode of the waves that double the cell, at q = (0, 0, 1/2), is 53 cm⁻¹, moving the atoms mostly along a, with 39% of its kinetic energy on O, 22% on Zn, 22% on Mn and 15% on P. A mode can be low because its atoms are heavy, so these shares needn't show which atom is held most loosely.", "At 600 K its phonons are strongly damped. Heat then also shifts their frequencies, which is left out, and can change the value by a third or more.", "A separate calculation of its harmonic spectrum, by frozen waves, found no imaginary mode at its own wavevectors."]}, "run_times": {"this_property": ["Drawing of randomly displaced supercells: 10 s on 4 vCPUs (Intel Xeon).", "r²SCAN+U single point, 23 runs (spin-polarised): from 37 s (260 atoms, 1 k-point) to 3.8 min (260 atoms, 4 k-points) on 16 vCPUs, summing to 40 min.", "r²SCAN+U single point, 36 runs (spin-polarised): from 60 s (156 atoms, 2 k-points) to 15 min (208 atoms, 2 k-points) on 4 vCPUs, summing to 1.9 h.", "r²SCAN+U single point, 15 runs (260 atoms, spin-polarised): from 4 s (1 k-point) to 7 s (4 k-points) on one H100 GPU, summing to 72 s.", "PBEsol+U single point, 2 runs (52 atoms, spin-polarised): 36 s (16 k-points) and 2.3 min (72 k-points) on 4 vCPUs.", "PBEsol+U relaxation (52 atoms, 16 k-points, spin-polarised, 6 steps): 78 s on 4 vCPUs (Intel Xeon Platinum 8375C).", "PBEsol+U single point with band energies (52 atoms, 72 k-points, bands at 77 k-points, spin-polarised): 6 s on one H100 GPU.", "PBEsol+U single point with band energies (52 atoms, 72 k-points, bands at 29 k-points, spin-polarised): 63 s on 16 vCPUs (AMD EPYC).", "PBEsol+U DFPT permittivity and Born charges with their ground state (52 atoms, 16 k-points, 16-point k-mesh for the field's response in a reduced basis, spin-polarised): 9.7 min on 16 vCPUs (AMD EPYC).", "phono3py and FourPhonon, phonon Boltzmann transport with three-phonon scattering and randomly sampled four-phonon processes, after a fit of force constants to given forces (26 atoms, 245 three-phonon q-points): 21 min on 16 vCPUs (Intel Xeon).", "Together these used 27 vCPU-hours and 78 s of an H100."]}}